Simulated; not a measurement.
{"fragment": "Al(C2H5)2Br", "formula": "AlC4H10Br", "face": "Al₃Sc(111)", "about": "Part of a network of reactions for the thermal atomic layer deposition of Al3Sc on itself. The slab was cut from the crystal at rev-vdW-DF2's lattice (a = 4.094 Å), and is 7.3 Å thick, with its lowest 50% of atoms held and Al and Sc outermost. In rev-vdW-DF2 it had the lowest surface energy of 9 endings of 5 low-index faces that aren't polar, each in its smallest cell, at chemical potentials midway between those of the film's equilibria with its two neighbouring solids. In rev-vdW-DF2's tests of this slab with Cl, CO and an adatom, a finer k-mesh than the energies' moved an energy of adsorption by up to 0.03 eV (2.3%), a wider cell (where the site was the same) by 0.04 eV (2.8%), and more held layers by 0.11 eV (7.6%), where the percentages are of those energies' mean size.", "method": "Plane-wave PAW DFT. rev-vdW-DF2 made the structures and vibrations, from starts that learned potentials proposed, and r²SCAN+rVV10, optB88-vdW and RPBE are single points on those structures. optB88-vdW is close kin to rev-vdW-DF2, so their agreement shows little, and RPBE has no dispersion, so it binds large fragments too weakly. A star marks what is adsorbed. Each fragment is alone in its cell on a clean face, where a film that grows is crowded and rough. Energies are electronic, with no zero-point energy unless they say so. The slab is Al48Sc16, with its lowest 32 atoms held, in a cell of 1.16 nm² by 25 Å, with a dipole correction. Its k-mesh is 2×2 shifted for structures and 3×3 shifted for energies, which are extrapolated from a Gaussian smearing of 0.2 eV. Each energy had a search for lower electronic states. rev-vdW-DF2's also tested for a magnet, and the other methods have spin only where it found one. Free molecules and solids were relaxed in rev-vdW-DF2 too, in cells and meshes of their own, and each method has one cutoff for them and the slab. Atoms count as bonded within 1.22 times the sum of their covalent radii plus 0.1 Å, and hollows of different stacking aren't told apart. Wavenumbers are with the slab held still, so by the reduced mass the stretch of a bond to one of its atoms is too low, by up to about half where that atom is much the lighter.", "search": "The learned potential PET-MAD relaxed 112 starts, which were made by docking it at random sites. It then tried 96 changes to the lowest. Another learned potential relaxed 144 more starts. DFT relaxed 5 of the proposed structures.", "known_errors": ["Against 9 binding energies of H, O and small molecules on Ru, Rh and Ir, derived from measurements, the mean absolute error was 0.33 eV (29% of the mean size) in rev-vdW-DF2, 0.49 (43%) in r²SCAN+rVV10, 0.33 (29%) in optB88-vdW and 0.29 (25%) in RPBE. In rev-vdW-DF2, all of them were too strong. RPBE's error is mostly that of NH₃ and two alkanes, which it binds too weakly or not at all. In rev-vdW-DF2, 7 differences between them of over 0.2 eV (0.61 on average) were 25% off, and 100% had the right sign. So rev-vdW-DF2 missed our pass mark (0.2 eV and 25%, with differences under 50% off and 85% right in sign). Trends between faces are barely tested. No measured case had a halogen, a precursor or a large ligand, or was on Mo or a compound.", "In all 26 whole reactions that were checked against tabulated enthalpies (of metal halides, carbonyls and RuO₄), all four methods put the way from the gaseous precursor to the film too far uphill, by a mean 1.6 to 1.9 eV a molecule (47% to 57% of the mean size). Their spread doesn't show this error, and how it's shared among the steps is unknown.", "A random 75 early fragments were searched again, about three times as hard and from another seed. In rev-vdW-DF2 that found a state over 0.1 eV lower (3% of a mean formation energy) in 6 of them, by at most 0.8 eV. The larger ones among them had had about 50 to 65 starts on PET-MAD, where later ones have 112."], "adsorption_energy_eV": {"reaction": "Al(C2H5)2Br(g) → Al(C2H5)2Br*", "rev-vdW-DF2": -1.73, "r²SCAN+rVV10": -1.78, "optB88-vdW": -1.8, "RPBE": -0.52, "range": "1.28 eV, 88% of their mean size (0.07 eV without RPBE)", "signs": "agree"}, "formation_energy_eV": {"reaction": "Al(solid) + HBr(g) + 4 CH4(g) → Al(C2H5)2Br* + 3.5 H2(g)", "rev-vdW-DF2": 0.0, "r²SCAN+rVV10": 0.23, "optB88-vdW": -0.3, "RPBE": 1.61, "range": "1.91 eV, 357% of their mean size (0.53 eV without RPBE)", "signs": "differ"}, "desorption": {"about": "Whole, by detailed balance with an ideal gas, assuming that every collision sticks with no barrier, on 15 sites a nm². It may react sooner. The adsorbate's atoms vibrate harmonically on a rigid slab, with imaginary modes and those under 50 cm⁻¹ raised to that, which understates the entropy of what is loosely bound.", "°C": [200, 300, 400], "rev-vdW-DF2_zero_point_change_on_adsorbing_eV": -0.03, "free_energy_of_adsorption_at_10_Pa_eV": {"rev-vdW-DF2": [-0.42, -0.15, 0.12], "r²SCAN+rVV10": [-0.46, -0.19, 0.08], "optB88-vdW": [-0.49, -0.22, 0.05], "RPBE": [0.79, 1.06, 1.33]}, "log10_rate_constant_per_s": {"rev-vdW-DF2": [-0.6, 2.5, 4.6], "r²SCAN+rVV10": [-1.1, 2.1, 4.3], "optB88-vdW": [-1.4, 1.9, 4.1], "RPBE": [12.3, 13.1, 13.7], "range": [13.7, 11.2, 9.6], "range_without_RPBE": [0.8, 0.6, 0.5]}}, "in_rev-vdW-DF2": {"bonded": "Al to 2 Al and 1 Sc; Br to 1 Sc", "bonds_to_the_slab_Å": {"Al1–Al(s)": [2.89, 2.91], "Al1–Sc(s)": [3.28], "Br2–Sc(s)": [2.7]}, "own_bonds_Å": {"Al1–Br2": 2.48, "Al1–C3": 2.01, "C3–C6": 1.53, "Al1–C10": 2.01, "C10–C13": 1.53}, "bader_charge_e": -0.47, "bader_charges_e": {"Al1": 1.76, "Br2": -0.76, "C3": -0.63, "C6": 0.04, "C10": -0.63, "C13": 0.04}, "work_function_eV": {"clean": 4.43, "with_it": 4.42}, "d_band_centre_of_the_bonded_atoms_when_clean_eV": 1.95, "largest_move_of_a_slab_atom_Å": 0.21, "wavenumbers_cm-1": "35 48 51 70 82 90 100 106 110 113 148 168 198 223 236 328 493 543 591 626 860 886 922 931 991 994 1146 1152 1195 1201 1325 1328 1380 1386 1388 1391 1428 1436 2809 2816 2890 2891 2939 2941 2946 2947 2984 2987", "structure_Å": "Al1 0.00 0.00 2.43; Br2 0.00 2.47 2.70; C3 -1.71 -0.57 3.32; H4 -2.53 0.08 2.96; H5 -1.53 -0.28 4.37; C6 -2.12 -2.04 3.26; H7 -1.35 -2.72 3.65; H8 -3.06 -2.24 3.81; H9 -2.29 -2.37 2.21; C10 1.71 -0.57 3.31; H11 2.54 0.06 2.95; H12 1.54 -0.28 4.36; C13 2.12 -2.05 3.26; H14 1.34 -2.71 3.66; H15 2.27 -2.38 2.21; H16 3.05 -2.25 3.80; Sc(s) 0.02 2.22 0.01; Al(s) -1.43 -0.31 -0.06; Al(s) 1.47 -0.29 -0.07"}, "doubts": ["Some of these results are doubtful; see the notes after them."], "notes_on_the_results": {"doubts": ["In DFT 2 of its 5 starts didn't stay whole, and the lowest of those became Al(C2H5)2* + Br*, so this minimum may be a high and short-lived one, whose energy is no guide to how strongly the face binds it."]}, "run_times": ["a search for a fragment's poses with the learned potential PET-MAD (80 atoms): 858 s on 16 vCPUs (Intel Xeon).", "relaxations with a learned potential, and not DFT (80 atoms): 44 s on one shared H100.", "rev-vdW-DF2 relaxation of a slab, 6 runs (64 to 80 atoms): 17 to 582 s each on 16 vCPUs (AMD EPYC, Intel Xeon).", "rev-vdW-DF2 single point on a slab, with a search for lower electronic states, 3 runs (64 to 80 atoms): 14 to 141 s each on 16 vCPUs (AMD EPYC).", "r²SCAN+rVV10 single point on a slab, with a search for lower electronic states, 2 runs (64 to 80 atoms): 59 to 126 s each on 16 vCPUs (AMD EPYC, Intel Xeon).", "optB88-vdW single point on a slab, with a search for lower electronic states, 2 runs (64 to 80 atoms): 23 to 97 s each on 16 vCPUs (AMD EPYC, Intel Xeon).", "RPBE single point on a slab, with a search for lower electronic states, 2 runs (64 to 80 atoms): 12 to 18 s each on 16 vCPUs (AMD EPYC).", "rev-vdW-DF2 force constants of an adsorbate by finite differences in the DFT code, 3 runs (80 atoms): 554 to 897 s each on 16 vCPUs (AMD EPYC, Intel Xeon)."]}